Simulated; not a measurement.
{"formula": "KNpS3", "space_group": "Pm-3m", "property": "Mössbauer parameters", "of": {"nucleus": "237Np"}, "method": {"name": "r²SCAN+rVV10", "program": "dft", "known_error": "In our tests its isomer shifts missed 6 measured ones by 6 mm/s on average, of a range of 92."}, "notes": ["The parameters are for atoms at rest. They are calculated with harder PAW data than usual. Velocities are for the γ ray of 59.54 keV. The coupling is eQVzz, for the ground level's tabulated quadrupole moment Q of +3886 mb (Stone, IAEA, INDC(NDS)-0833, 2021).", "The isomer shift is against NpAl₂, from the density at the nucleus by a straight line that is fitted to the measured shifts of 6 sites. So few sites, of which only one is in a metal, make the known error itself unsure. The one of Np(VI) was missed by 16 mm/s when it was left out of the fit. We haven't compared this nucleus's calculated couplings with measured ones.", "Spin–orbit coupling is left out, which can move the gradients at and beside Np. In our tests it moved some heavy elements' by next to nothing, and Bi's in Bi₂Se₃ by over half.", "The gradients are those of the magnetic state, whose order, uneven filling of the orbitals or slight distortion can give a site a gradient or an asymmetry that the structure's symmetry forbids.", "The remaining notes are on the crystal's structure and ground state.", "A partly filled 5f shell has several states in r²SCAN, and a calculation can end in one that is up to 0.1 eV per atom above the lowest, with another gap and another ranking of the magnetic orders.", "The ground state's moments on neptunium are the spins alone, without the orbital moments that spin–orbit coupling brings. The real moments on neptunium, and their order, may be quite different, or they may vanish.", "r²SCAN puts the filled 5f levels of neptunium too high and the empty ones too low, which can close a gap, and then makes its magnetic order unreliable.", "r²SCAN+rVV10 can give a metal moments that are too large, or that the real one lacks, and can choose the wrong order."], "values": {"sites": {"Np": {"isomer_shift_mm_per_s": -21, "quadrupole_coupling_mm_per_s": null}}}, "structure": {"cell": {"a": 5.15}, "sites": [["K", "1a", 0, 0, 0], ["Np", "1b", 0.5, 0.5, 0.5], ["S", "3c", 0, 0.5, 0.5]], "relaxed_in": "r²SCAN+rVV10", "starting_structure": "a calculated one from the Alexandria database"}, "ground_state": {"method": "r²SCAN+rVV10", "program": "dft", "energy_above_hull_meV_per_atom": 186, "magnetic_order": "ferromagnetic"}, "notes_on_the_results": {"notes": ["At Np the calculation gives a quadrupole coupling eQVzz of −0.26 mm/s, from Vzz = −0.132 along ⟨100⟩ (towards a neighbouring S) and η = 0 (a coarser mesh of k-points changes it by 0.28 mm/s), with Vzz in 10²¹ V/m².", "No quadrupole coupling is given as a value, since the f shell may be partly filled, and this calculation can't be relied on for which of its orbitals are filled.", "No hyperfine field is given, since at Np it usually comes mostly from the 5f electrons' orbital moment, which needs spin–orbit coupling.", "The structure's symmetry would allow no gradient at Np, but the calculated crystal lies slightly off that symmetry, by too little to be shown."]}, "run_times": {"this_property": ["r²SCAN+rVV10 single point with electric field gradients, 2 runs (5 atoms, spin-polarised, 800 eV cutoff): 42 s (1,296 k-points) and 1.8 min (2,662 k-points) on 16 vCPUs."]}}